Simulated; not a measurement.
{"formula": "AsTe", "space_group": "Fm-3m", "property": "surface energy and work function", "of": {"face": "(1 1 1)", "termination": "half a plane of As, with Te at 1.70 Å beneath it as cut"}, "method": {"name": "r²SCAN+rVV10 on a slab", "program": "dft", "known_error": "In our r²SCAN tests, work functions were 0.2 eV too low on average and up to 0.7 (37 faces of 16 crystals), and five elements' mean surface energies within 21% of measurement; compounds' are untested."}, "notes": ["The surface stress is rough: in our test on one face of a metal, it went from 0.8 to 1.9 N/m with the mesh and the thickness.", "The cut leaves half of one plane on each side, and a face that ends in a whole plane can have very different values.", "The cut breaks 20.1 As–Te (2.94 Å) bonds per nm², for the two new faces together.", "The slab is bare and stoichiometric. A learned potential (PET-OMat) chose its cut and starting positions, from which r²SCAN+rVV10 relaxed it, with its middle held. A reconstruction may have been missed, and no other thickness was tried.", "The values leave out spin–orbit coupling.", "The remaining notes are on the crystal's structure and ground state.", "A real form can lie above another if it is made at high pressure or temperature. DFT can also misrank two forms, as r²SCAN puts rutile above anatase, and hcp Co above bcc."], "caution": "The crystal's structure or ground state is in some doubt; see the notes after the results.", "values": {"surface_energy_J_per_m2": 0.46, "work_function_eV": 4.61, "tensile_surface_stress_averaged_over_directions_N_per_m": 0.8, "outer_atoms_move_out_from_slab_middle_A": {"As": -0.28}}, "structure": {"cell": {"a": 5.875}, "sites": [["As", "4a", 0, 0, 0], ["Te", "4b", 0.5, 0.5, 0.5]], "relaxed_in": "r²SCAN+rVV10", "starting_structure": "a calculated one from the Materials Project", "slab": {"atoms": 20, "thickness_A": 17.0, "surface_cell": {"a": 4.15, "b": 7.2, "gamma": 90.0}}}, "ground_state": {"method": "r²SCAN+rVV10", "program": "dft", "energy_above_hull_meV_per_atom": 125, "magnetic_order": "none"}, "notes_on_the_results": {"notes": ["Another cut of this face gives 0.49 J/m².", "The remaining notes are on the crystal's structure and ground state.", "Another structure of this formula, one built by analogy with a form of SbTe, in space group P-3m1, whose strongest bonds, judged by their lengths, form layers, lies 88 meV per atom below the crystal."]}, "run_times": {"this_property": ["The learned potential PET-OMat, screening and relaxations of candidate slabs, 3 runs (at most 112 atoms): from 24 s (1 face) to 38 s (7 faces) on 16 vCPUs, summing to 91 s.", "r²SCAN+rVV10 relaxation in a fixed cell, 5 runs (cell with vacuum): from 20 s (10 atoms, 81 k-points, 4 steps) to 3.3 min (32 atoms, 35 k-points, 6 steps) on 16 vCPUs (AMD EPYC), summing to 9.7 min.", "r²SCAN+rVV10 single point, 5 runs: from 12 s (2 atoms, 3,887 k-points) to 1.7 min (4 atoms, 2,240 k-points) on 4 vCPUs (AMD EPYC), summing to 3.8 min.", "r²SCAN+rVV10 single point, 4 runs (cell with vacuum): from 17 s (16 atoms, 130 k-points) to 1.8 min (20 atoms, 104 k-points) on 16 vCPUs, summing to 4.0 min.", "Together these used 4.3 vCPU-hours.", "These runs were for 5 cuts of its faces together."]}}